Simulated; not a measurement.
{"formula": "KMnAsCl6", "space_group": "P312", "property": "altermagnetism and spin splitting", "method": {"name": "r²SCAN+U+rVV10 (U = 1.7 eV on Mn)", "program": "dft", "known_error": "Its classing of a given order agreed with a second analysis for all 137 antiferromagnets in our tests, so it is as sure as the calculated order and structure."}, "notes": ["These values belong to the calculated collinear order, which may well not be the real one, and another order would have others.", "The remaining notes are on the crystal's structure and ground state.", "In our tests on five chlorides and bromides, the gap in r²SCAN with a U was up to 1.5 eV too narrow.", "r²SCAN+U+rVV10 can choose the wrong magnetic order, or give one to a crystal that really has none."], "caution": "The crystal's structure or ground state is in some doubt; see the notes after the results.", "values": {"is_altermagnet": false, "largest_spin_moment_within_a_sphere_μB": 4.49}, "structure": {"cell": {"a": 6.531, "c": 6.679}, "sites": [["K", "1a", 0, 0, 0], ["Mn", "1d", "1/3", "2/3", 0.5], ["As", "1f", "2/3", "1/3", 0.5], ["Cl", "6l", 0.3725, 0.0036, 0.7159]], "relaxed_in": "r²SCAN+U+rVV10 (U = 1.7 eV on Mn)", "starting_structure": "a calculated one from the Alexandria database"}, "ground_state": {"method": "r²SCAN+U+rVV10", "program": "dft", "energy_above_hull_meV_per_atom": 57, "magnetic_order": "antiferromagnetic", "kind_of_order_is_decided_in_this_method": false}, "notes_on_the_results": {"notes": ["In the calculated order, spins are opposed in 2/3 of the Mn–Mn pairs at 6.53 Å and in none at 6.68 Å. The real crystal's pattern can be another.", "It isn't an altermagnet, since a translation takes one spin's atoms to the other's, which makes the two spins' bands the same at every k-point. None of the orders that were searched is one.", "The remaining notes are on the crystal's structure and ground state.", "The magnetic order is undecided, since the lowest states are too close to rank with confidence.", "The gap depends on the order: in r²SCAN+U+rVV10 and on the same k-points, another state, with a net moment of 5.0 μB per formula unit, has a gap that is 0.05 eV narrower."]}}